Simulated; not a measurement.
{"formula": "Fr2CoCl5", "space_group": "I4mm", "property": "effective masses", "method": {"name": "r²SCAN+U+rVV10 without spin–orbit coupling or phonons, as the bare bands' conductivity masses, averaged over each edge's carriers at 300 K", "program": "The DFT code and BoltzTraP2 26.3.1", "known_error": "We have no test on magnets or on bands as narrow as its electrons', whose masses depend strongly on the functional and the U, and whose real carriers often hop as small polarons."}, "notes": ["A carrier's mass is the harmonic mean over directions.", "The distance to the next band is the least at one k-point, among the states within 0.1 eV of the edge.", "A density-of-states mass is that of one band with both spins which would hold as many carriers.", "Spin–orbit coupling on its heavy atoms can change the masses markedly.", "The moments are held in their order, which a real crystal may have lost at 300 K. Another order, even of nearly the same energy, can halve or double a heavy mass.", "Values are capped at 50 mₑ. A heavier mass is only rough, and the interpolation's noise can make it far too light.", "These masses can depend strongly on the U, and with the same U two codes differed by a quarter in one of our tests. Real carriers in such a crystal may hop as small polarons, which are left out.", "Coordinates of k are in the reciprocal axes of the conventional cell.", "The remaining notes are on the crystal's structure and ground state.", "Nearly all the compounds of Fr from which the hull is built are copies of like elements' compounds, so a missing competing phase is likelier than usual.", "In our tests on five chlorides and bromides, the gap in r²SCAN with a U was up to 1.5 eV too narrow.", "r²SCAN+U+rVV10 can choose the wrong magnetic order, or give one to a crystal that really has none."], "caution": "Some of these results are doubtful; see the notes after them.", "structure": {"cell": {"a": 7.29, "c": 10.103}, "sites": [["Fr", "4b", 0, 0.5, 0], ["Co", "2a", 0, 0, 0.2164], ["Cl", "2a", 0, 0, 0.9851], ["Cl", "8c", 0.2161, 0.2161, 0.2524]], "relaxed_in": "r²SCAN+U+rVV10 (U = 2.3 eV on Co)", "starting_structure": "a guess, made by putting other elements into another crystal's structure, with its cell estimated from like compounds, by learned potentials and a fit to DFT's volumes"}, "values": {"electron_mass_mₑ": 3.8, "electron_masses_by_direction_mₑ": {"in the ab plane": 2.5, "along c": "over 50"}, "electron_density_of_states_mass_mₑ": 4.0, "effective_density_of_conduction_states_at_300_K_per_cm3": 2e+20, "conduction_bottom_at": "zone-boundary point k = (0.5, 0.5, 0.5)", "distance_to_the_next_conduction_band_of_its_spin_eV": 4.77, "distance_to_the_conduction_bottom_of_the_other_spin_eV": 1.86, "hole_mass_mₑ": 2.3, "hole_masses_by_direction_mₑ": {"in the ab plane": 3.0, "along c": 1.6}, "hole_density_of_states_mass_mₑ": 1.4, "effective_density_of_valence_states_at_300_K_per_cm3": 4.4e+19, "valence_top_at": "Γ", "distance_to_the_next_valence_band_of_its_spin_eV": 0.15, "distance_to_the_valence_top_of_the_other_spin_eV": 0.12}, "ground_state": {"method": "r²SCAN+U+rVV10", "program": "dft", "energy_above_hull_meV_per_atom": 72, "magnetic_order": "ferromagnetic"}, "notes_on_the_results": {"notes": ["Electrons, whose edge lies at the zone-boundary point k = (0.5, 0.5, 0.5): 2.53 mₑ in the ab plane and 170 along c, with a harmonic mean of 3.77. Their density-of-states mass, that of one band with both spins which would hold as many carriers as all their valleys do, is 3.99 mₑ. At the edge's own wavevector, the next band of its spin lies 5.85 eV higher. Among the states within 0.1 eV of the edge, that vertical distance falls to about 4.77 eV. The other spin's edge lies about 1.86 eV higher.", "The gap of these bands, 0.66 eV, is well under HSE06's, 1.71, but HSE06 can overstate the gaps of such compounds, so either may be the nearer."]}, "run_times": {"this_property": ["r²SCAN+U+rVV10 single point with band energies, 5 runs (8 atoms, 256 k-points, spin-polarised): from 67 s (bands at 38 k-points) to 3.9 min (bands at 242 k-points) on 16 vCPUs (Intel Xeon), summing to 12 min.", "BoltzTraP2, band interpolation and Boltzmann transport (8 atoms, 9 bands, 418 irreducible k-points): 13 s on 4 vCPUs (Intel Xeon).", "Together these used 3.3 vCPU-hours."]}}